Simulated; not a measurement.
{"material": "amorphous SiO₂/largely crystalline HfO₂ with an oxide layer of 75% Ce and 25% Sc", "family": "dipole layers between amorphous silica and largely crystalline hafnia", "design": {"dopant": "Ce", "codopant": "Sc", "share": 25}, "added_cations_1e14_per_cm2": {"Ce": 5.44, "Sc": 1.81}, "method": "Learned potentials made this structure. NEP89 quenched the two films, and PET-MAD relaxed them, and then, with every mass set to 25 u, melted the middle of the stack at 5000 K, held it at 3200 K for 4.5 ps, cooled it to 1400 K in 9 ps and then to 100 K, and relaxed it. r²SCAN at 500 eV (PAW, Γ point, dipole correction) then relaxed it for up to 12 steps, towards 0.12 eV/Å. Atoms tagged 0 stayed where the potentials put them, and those tagged 2 moved as one body. The undoped stacks' and crystalline oxides' values were calculated beforehand in the DFT code, with the same PAW files. A threshold shift is the vacuum step of a blank, which is the same stack with a layer of HfO₂, less this stack's.", "check_against_measurements": "This method missed its check: for six elements, differences between mean shifts were 0.32 V off, where 0.25 was allowed and predicting no change gives 0.44. That supports a large change's direction, and not its size. The other quantities are unchecked. No measured shift was compared for Ce. Measured with Sc alone, in other stacks: −0.05 V for a whole film of its oxide, with fixed charge taken out (Adachi et al., ECS Transactions 11(4), 157, 2007).", "limits": "There is no silicon channel, gate metal or fixed charge, and the layer was put at the interface by hand. The potentials have no explicit long-range electrostatics. PET-MAD's energies favour large dipoles more than r²SCAN's do, so it probably exaggerates differences between layers. The slab's free faces can set its gap. The melt's height is fixed by an assumed volume for each oxide, which the added thickness mostly repeats.", "note": "This is one small glass. Its step scatters from glass to glass by 0.6 to 1.2 V, depending on the layer, so only the mean of many is a prediction. A state's shares are as the DFT code divides it among the atoms, and another division would give other shares.", "zero_of_the_shifts": "The blank only adds HfO₂ to HfO₂, which should shift nothing, yet its vacuum step lies 0.26 ± 0.05 V from that of the stack with no layer, for an unknown cause. So the zero of these shifts is unsure by about that much, and those from the blank were mostly more negative than the measured ones.", "threshold_shift_of_all_cells_V": {"mean": -0.376, "standard_error": 0.057, "cells": 125, "mean_from_the_stack_with_no_layer": -0.111}, "r2SCAN": {"vacuum_step_hafnia_less_silica_eV": -1.697, "slab_gap_eV": 1.233, "highest_filled_state_shares": {"O": 0.91, "Si": 0.0, "Hf": 0.02, "Ce": 0.05, "Sc": 0.01}, "lowest_empty_state_shares": {"O": 0.04, "Si": 0.0, "Hf": 0.0, "Ce": 0.95, "Sc": 0.0}, "threshold_shift_V": 0.017, "largest_force_left_eV_per_angstrom": 0.116, "dopants": {"Ce": {"effective_coordination_number": 5.83, "oxygen_bond_angstrom": 2.271, "share_of_its_oxygens_on_Si": 0.33, "share_of_its_oxygens_on_Hf": 0.73}, "Sc": {"effective_coordination_number": 5.67, "oxygen_bond_angstrom": 2.086, "share_of_its_oxygens_on_Si": 0.08, "share_of_its_oxygens_on_Hf": 0.92}}, "Si_O_Si_bridges": 40, "oxygens_on_one_Si": 16, "O_O_bonds": 0}, "structure_from_the_learned_potentials": {"cell_angstrom": [10.5, 10.5, 30.0], "elements": "O O Si O O Si O Si Si O O O Si O O O O O O O O O O Si O O O O O Si Si O Si Si O O O O Si O O O O Si Si O Si Si Si O O Si Si O Si O O O Si O O O Si O Si O O Si O O O Si O O Hf O O O Hf O Hf O O O O O O Hf O O Hf O O O O O Hf O Hf O Hf O Hf O Hf Hf O Hf Hf Hf O Hf O O Hf O O Hf O Hf O Hf O O O O O O O O Hf Hf O Hf O O O O Hf O Hf O O O O O O Ce Ce O O O O Ce O O O O Ce Sc O O Ce O Sc O Ce", "tags": "10111001000001111011110001100110010111100010001010000010110100100001101012122121121112211211112112221122221222212121212211221221111211122221121211111111111111111111111", "positions_angstrom": [[9.858, 2.93, 14.735], [4.267, 9.809, 9.047], [1.819, 2.599, 10.661], [3.188, 2.218, 14.549], [0.243, 2.369, 10.877], [1.011, 0.326, 7.0], [6.202, 9.382, 7.127], [9.24, 10.105, 12.39], [4.406, 6.244, 7.469], [1.91, 1.123, 5.899], [3.037, 5.492, 7.86], [6.726, 3.792, 5.439], [10.164, 8.204, 6.887], [1.164, 6.453, 10.171], [9.116, 9.561, 13.897], [2.503, 3.0, 12.065], [8.543, 3.619, 11.802], [7.624, 4.59, 7.857], [0.407, 10.168, 12.134], [6.193, 7.182, 16.091], [2.808, 6.231, 12.262], [2.616, 1.262, 10.183], [8.337, 10.475, 8.118], [10.288, 6.881, 9.429], [7.386, 8.302, 9.166], [1.967, 3.831, 9.615], [8.334, 9.133, 11.461], [5.408, 3.419, 7.721], [9.9, 5.67, 8.423], [1.528, 9.024, 11.999], [4.798, 7.825, 15.66], [10.489, 1.35, 7.706], [3.357, 1.663, 6.425], [1.242, 6.2, 11.761], [8.288, 2.269, 6.786], [3.668, 7.657, 16.856], [0.668, 7.665, 12.34], [4.986, 3.263, 12.829], [7.796, 7.822, 10.675], [9.252, 4.658, 5.935], [2.946, 2.609, 7.706], [0.332, 9.541, 6.274], [4.411, 6.97, 14.28], [2.288, 4.052, 8.035], [7.985, 3.82, 6.467], [8.599, 2.178, 9.421], [9.127, 2.333, 10.974], [4.647, 9.438, 7.506], [2.793, 10.294, 9.553], [0.233, 6.815, 6.252], [1.908, 10.267, 8.224], [6.268, 4.406, 8.71], [8.918, 1.454, 8.024], [4.84, 5.424, 6.103], [3.681, 2.333, 12.965], [10.433, 8.205, 8.502], [2.772, 8.753, 13.107], [6.327, 3.93, 10.22], [7.622, 9.087, 7.781], [9.146, 6.917, 10.535], [4.16, 0.255, 6.653], [5.475, 5.844, 8.677], [10.225, 2.849, 16.32], [4.175, 7.852, 7.259], [10.364, 5.351, 6.891], [8.543, 8.26, 6.728], [1.026, 4.237, 7.034], [2.957, 7.125, 13.618], [6.743, 6.868, 11.432], [4.233, 2.712, 5.509], [8.753, 1.08, 11.943], [5.255, 3.833, 6.124], [8.143, 4.378, 20.684], [6.727, 0.769, 24.5], [6.908, 2.691, 20.481], [6.73, 4.268, 24.51], [1.476, 0.767, 24.501], [6.02, 0.803, 20.742], [2.772, 9.509, 24.132], [0.388, 0.736, 20.834], [6.976, 6.032, 20.384], [9.497, 2.516, 22.741], [2.992, 0.771, 20.567], [8.296, 5.846, 18.622], [5.579, 4.348, 20.916], [9.169, 7.768, 24.553], [6.775, 6.015, 22.549], [4.342, 4.336, 19.11], [8.779, 7.745, 16.718], [6.772, 9.518, 22.543], [1.702, 6.013, 20.461], [8.55, 9.886, 19.191], [5.764, 2.879, 18.896], [5.743, 9.251, 18.814], [6.776, 2.525, 22.547], [0.464, 5.736, 18.823], [9.589, 4.17, 19.247], [1.524, 6.013, 22.549], [2.774, 2.512, 24.134], [6.728, 7.77, 24.502], [9.391, 4.396, 13.552], [2.916, 4.267, 20.598], [8.024, 9.515, 24.127], [4.244, 9.511, 22.741], [0.11, 0.766, 23.027], [8.024, 2.514, 24.131], [3.809, 4.475, 16.966], [8.024, 6.015, 24.134], [2.773, 6.01, 24.136], [0.109, 7.765, 23.028], [3.917, 7.762, 24.559], [3.158, 10.48, 14.571], [3.922, 4.261, 24.561], [8.526, 2.242, 19.42], [5.358, 7.763, 23.031], [2.934, 7.766, 20.676], [4.246, 6.013, 22.748], [9.894, 0.862, 18.88], [1.476, 7.762, 24.504], [0.113, 4.266, 23.031], [3.03, 6.071, 18.849], [1.867, 9.567, 20.455], [9.169, 0.763, 24.552], [9.496, 9.517, 22.735], [3.196, 9.398, 18.803], [3.917, 0.757, 24.554], [1.526, 2.522, 22.548], [0.519, 2.648, 18.999], [0.362, 4.31, 20.944], [4.922, 1.568, 16.862], [4.385, 7.726, 19.196], [5.363, 4.265, 23.035], [10.03, 1.355, 16.921], [1.872, 2.488, 20.443], [0.689, 9.693, 18.711], [4.249, 2.515, 22.747], [1.522, 9.514, 22.545], [9.172, 4.264, 24.555], [5.358, 0.763, 23.029], [0.412, 7.769, 20.784], [3.179, 2.563, 16.553], [1.48, 4.265, 24.509], [9.265, 3.928, 17.128], [9.497, 6.016, 22.745], [0.391, 5.043, 12.411], [5.601, 7.687, 20.89], [3.162, 2.571, 18.687], [2.012, 5.781, 16.849], [4.685, 0.745, 18.705], [7.447, 4.881, 13.972], [2.265, 9.164, 10.59], [1.271, 3.478, 16.433], [3.742, 0.72, 12.764], [10.256, 8.088, 14.993], [2.625, 0.585, 16.561], [0.838, 7.626, 17.043], [5.6, 6.013, 18.853], [8.146, 7.664, 20.474], [7.816, 5.861, 16.373], [6.978, 9.369, 20.413], [9.573, 5.972, 14.902], [1.445, 9.473, 15.124], [6.308, 4.812, 12.154], [1.846, 6.684, 14.703], [2.02, 9.276, 17.159], [4.641, 9.386, 15.225], [9.596, 7.839, 18.848]]}, "structure_after_r2SCAN": {"cell_angstrom": [10.5, 10.5, 30.0], "elements": "O O Si O O Si O Si Si O O O Si O O O O O O O O O O Si O O O O O Si Si O Si Si O O O O Si O O O O Si Si O Si Si Si O O Si Si O Si O O O Si O O O Si O Si O O Si O O O Si O O Hf O O O Hf O Hf O O O O O O Hf O O Hf O O O O O Hf O Hf O Hf O Hf O Hf Hf O Hf Hf Hf O Hf O O Hf O O Hf O Hf O Hf O O O O O O O O Hf Hf O Hf O O O O Hf O Hf O O O O O O Ce Ce O O O O Ce O O O O Ce Sc O O Ce O Sc O Ce", "tags": "10111001000001111011110001100110010111100010001010000010110100100001101012122121121112211211112112221122221222212121212211221221111211122221121211111111111111111111111", "positions_angstrom": [[10.047, 3.243, 14.795], [4.267, 9.809, 9.047], [1.829, 2.64, 10.648], [3.273, 2.506, 14.532], [0.258, 2.394, 10.864], [1.011, 0.326, 7.0], [6.202, 9.382, 7.127], [9.268, 10.225, 12.379], [4.406, 6.244, 7.469], [1.91, 1.123, 5.899], [3.037, 5.492, 7.86], [6.726, 3.792, 5.439], [10.164, 8.204, 6.887], [1.184, 6.521, 10.18], [9.147, 9.698, 13.896], [2.502, 3.117, 12.035], [8.649, 3.744, 11.803], [7.624, 4.59, 7.857], [0.438, 10.319, 12.171], [6.401, 7.524, 15.992], [2.882, 6.46, 12.285], [2.636, 1.304, 10.185], [8.337, 10.475, 8.118], [10.288, 6.881, 9.429], [7.386, 8.302, 9.166], [1.962, 3.866, 9.606], [8.457, 9.223, 11.406], [5.408, 3.419, 7.721], [9.9, 5.67, 8.423], [1.554, 9.184, 12.01], [4.982, 8.145, 15.597], [10.489, 1.35, 7.706], [3.357, 1.663, 6.425], [1.32, 6.365, 11.773], [8.288, 2.269, 6.786], [3.903, 8.004, 16.841], [0.709, 7.816, 12.345], [4.974, 3.598, 12.821], [7.847, 7.912, 10.676], [9.252, 4.658, 5.935], [2.946, 2.609, 7.706], [0.332, 9.541, 6.274], [4.514, 7.253, 14.273], [2.288, 4.052, 8.035], [7.985, 3.82, 6.467], [8.599, 2.178, 9.421], [9.145, 2.415, 10.966], [4.647, 9.438, 7.506], [2.807, 10.337, 9.54], [0.233, 6.815, 6.252], [1.908, 10.267, 8.224], [6.268, 4.406, 8.71], [8.918, 1.454, 8.024], [4.84, 5.424, 6.103], [3.737, 2.589, 12.94], [10.433, 8.205, 8.502], [2.798, 8.983, 13.124], [6.38, 3.955, 10.224], [7.622, 9.087, 7.781], [9.144, 6.927, 10.544], [4.16, 0.255, 6.653], [5.475, 5.844, 8.677], [10.497, 3.233, 16.361], [4.175, 7.852, 7.259], [10.364, 5.351, 6.891], [8.543, 8.26, 6.728], [1.026, 4.237, 7.034], [3.054, 7.377, 13.622], [6.765, 7.054, 11.494], [4.233, 2.712, 5.509], [8.737, 1.19, 11.96], [5.255, 3.833, 6.124], [8.455, 4.782, 20.715], [7.077, 1.189, 24.514], [7.208, 3.096, 20.488], [7.08, 4.688, 24.524], [1.826, 1.187, 24.515], [6.34, 1.212, 20.728], [3.122, 9.929, 24.146], [0.726, 1.149, 20.845], [7.286, 6.432, 20.394], [9.847, 2.937, 22.755], [3.322, 1.166, 20.552], [8.59, 6.234, 18.648], [5.896, 4.765, 20.913], [9.519, 8.189, 24.567], [7.125, 6.435, 22.562], [4.651, 4.724, 19.103], [9.007, 8.048, 16.707], [7.122, 9.939, 22.557], [2.024, 6.42, 20.482], [8.865, 10.276, 19.214], [6.082, 3.291, 18.886], [6.059, 9.644, 18.809], [7.126, 2.945, 22.56], [0.771, 6.13, 18.835], [9.898, 4.564, 19.293], [1.874, 6.433, 22.562], [3.124, 2.933, 24.148], [7.078, 8.19, 24.516], [9.485, 4.61, 13.564], [3.246, 4.663, 20.598], [8.373, 9.935, 24.141], [4.594, 9.931, 22.755], [0.46, 1.187, 23.041], [8.374, 2.935, 24.145], [4.059, 4.858, 16.956], [8.374, 6.436, 24.148], [3.123, 6.431, 24.15], [0.459, 8.186, 23.042], [4.267, 8.183, 24.572], [3.297, 10.792, 14.568], [4.272, 4.681, 24.574], [8.839, 2.641, 19.457], [5.708, 8.183, 23.045], [3.275, 8.169, 20.703], [4.596, 6.433, 22.762], [10.207, 1.258, 18.928], [1.826, 8.183, 24.518], [0.463, 4.686, 23.045], [3.332, 6.477, 18.862], [2.195, 9.96, 20.466], [9.518, 1.183, 24.566], [9.845, 9.937, 22.749], [3.499, 9.774, 18.796], [4.266, 1.178, 24.568], [1.876, 2.943, 22.561], [0.832, 3.058, 19.026], [0.692, 4.734, 20.957], [5.218, 2.015, 16.826], [4.707, 8.128, 19.204], [5.713, 4.685, 23.049], [10.336, 1.745, 16.977], [2.203, 2.885, 20.449], [0.986, 10.077, 18.732], [4.599, 2.936, 22.761], [1.872, 9.934, 22.558], [9.522, 4.684, 24.568], [5.708, 1.183, 23.042], [0.746, 8.172, 20.779], [3.459, 2.928, 16.525], [1.829, 4.686, 24.523], [9.559, 4.321, 17.176], [9.846, 6.436, 22.758], [0.511, 5.2, 12.459], [5.928, 8.094, 20.889], [3.461, 2.966, 18.667], [2.247, 6.138, 16.912], [4.992, 1.135, 18.681], [7.558, 5.074, 13.96], [2.266, 9.234, 10.595], [1.536, 3.868, 16.433], [3.907, 0.984, 12.765], [10.436, 8.379, 15.006], [2.936, 0.93, 16.584], [1.057, 7.994, 17.055], [5.908, 6.409, 18.836], [8.467, 8.063, 20.488], [8.014, 6.188, 16.419], [7.293, 9.778, 20.43], [9.666, 6.248, 14.885], [1.588, 9.841, 15.177], [6.455, 4.958, 12.105], [1.972, 6.962, 14.749], [2.275, 9.64, 17.184], [4.815, 9.696, 15.144], [9.895, 8.225, 18.859]]}, "run_times": ["melt and quench of 2 cells with the learned potential PET-MAD, 64 runs (167 atoms): 2,553 to 7,236 s each on 4 vCPUs (AMD EPYC, Intel Xeon).", "r²SCAN relaxation, 128 runs (167 atoms): 514 to 8,829 s each on 16 vCPUs (AMD EPYC, Intel Xeon).", "HSE06 single point, 4 runs (167 atoms): 463 to 1,348 s each on 16 vCPUs (AMD EPYC, Intel Xeon)."]}